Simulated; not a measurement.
{"formula": "C27H24FeN2", "space_group": "P1", "property": "electric field gradients and quadrupole couplings", "method": {"name": "r²SCAN+rVV10", "program": "dft", "known_error": "In our tests on 74 crystals, 83 quadrupole couplings of various elements lay typically 10% from the measured ones, and within 25% four times in five, though small ones can be far off."}, "notes": ["The gradients are for atoms at rest. Vzz is the tensor's principal value of largest size. A coupling is the size of eQVzz/h, for the isotope's tabulated quadrupole moment Q (Stone, IAEA, INDC(NDS)-0833, 2021). A site's number counts its element's sites in the structure's order.", "Our tests had no ²H, and no ¹⁴N in a molecule. Where water or a CH₃, NH₃ or NH₄ group turns, a measured coupling is an average, and can be far smaller.", "The remaining notes are on the crystal's structure and ground state.", "In a crystal of molecules, the gap in r²SCAN+rVV10 was typically 35 to 45% narrower than by G₀W₀ in our tests."], "caution": "Some of these results are doubtful; see the notes after them.", "values": {"sites": {"N1": {"Vzz_1e21_V_per_m2": -8.26, "asymmetry": 0.03, "Vzz_axis": "at 57° to its shortest bond (to C)", "isotope": "14N", "quadrupole_coupling_size_MHz": 4.08, "highest_NQR_line_MHz": 3.09}, "N2": {"Vzz_1e21_V_per_m2": -10.7, "asymmetry": 0.03, "Vzz_axis": "at 87° to its shortest bond (to C)", "isotope": "14N", "quadrupole_coupling_size_MHz": 5.28, "highest_NQR_line_MHz": 3.99}, "H1": {"Vzz_1e21_V_per_m2": 2.91, "asymmetry": 0.06, "isotope": "2H", "quadrupole_coupling_size_MHz": 0.201, "highest_NQR_line_MHz": 0.154}, "H2": {"Vzz_1e21_V_per_m2": 2.97, "asymmetry": 0.06, "isotope": "2H", "quadrupole_coupling_size_MHz": 0.206, "highest_NQR_line_MHz": 0.157}, "H3": {"Vzz_1e21_V_per_m2": 2.81, "asymmetry": 0.07, "isotope": "2H", "quadrupole_coupling_size_MHz": 0.194, "highest_NQR_line_MHz": 0.149}, "H4": {"Vzz_1e21_V_per_m2": 2.82, "asymmetry": 0.06, "isotope": "2H", "quadrupole_coupling_size_MHz": 0.195, "highest_NQR_line_MHz": 0.149}, "H5": {"Vzz_1e21_V_per_m2": 2.97, "asymmetry": 0.05, "isotope": "2H", "quadrupole_coupling_size_MHz": 0.205, "highest_NQR_line_MHz": 0.157}, "H6": {"Vzz_1e21_V_per_m2": 2.79, "asymmetry": 0.09, "isotope": "2H", "quadrupole_coupling_size_MHz": 0.193, "highest_NQR_line_MHz": 0.149}, "H7": {"Vzz_1e21_V_per_m2": 2.65, "asymmetry": 0.07, "isotope": "2H", "quadrupole_coupling_size_MHz": 0.183, "highest_NQR_line_MHz": 0.141}, "H8": {"Vzz_1e21_V_per_m2": 2.77, "asymmetry": 0.08, "isotope": "2H", "quadrupole_coupling_size_MHz": 0.192, "highest_NQR_line_MHz": 0.147}, "H9": {"Vzz_1e21_V_per_m2": 2.69, "asymmetry": 0.06, "isotope": "2H", "quadrupole_coupling_size_MHz": 0.186, "highest_NQR_line_MHz": 0.142}, "H10": {"Vzz_1e21_V_per_m2": 2.89, "asymmetry": 0.05, "isotope": "2H", "quadrupole_coupling_size_MHz": 0.2, "highest_NQR_line_MHz": 0.153}, "H11": {"Vzz_1e21_V_per_m2": 2.61, "asymmetry": 0.06, "isotope": "2H", "quadrupole_coupling_size_MHz": 0.18, "highest_NQR_line_MHz": 0.138}, "H12": {"Vzz_1e21_V_per_m2": 2.99, "asymmetry": 0.06, "isotope": "2H", "quadrupole_coupling_size_MHz": 0.207, "highest_NQR_line_MHz": 0.158}, "H13": {"Vzz_1e21_V_per_m2": 2.97, "asymmetry": 0.06, "isotope": "2H", "quadrupole_coupling_size_MHz": 0.205, "highest_NQR_line_MHz": 0.157}, "H14": {"Vzz_1e21_V_per_m2": 2.69, "asymmetry": 0.06, "isotope": "2H", "quadrupole_coupling_size_MHz": 0.186, "highest_NQR_line_MHz": 0.142}, "H15": {"Vzz_1e21_V_per_m2": 2.94, "asymmetry": 0.11, "isotope": "2H", "quadrupole_coupling_size_MHz": 0.203, "highest_NQR_line_MHz": 0.158}, "H16": {"Vzz_1e21_V_per_m2": 2.79, "asymmetry": 0.07, "isotope": "2H", "quadrupole_coupling_size_MHz": 0.193, "highest_NQR_line_MHz": 0.148}, "H17": {"Vzz_1e21_V_per_m2": 2.84, "asymmetry": 0.05, "isotope": "2H", "quadrupole_coupling_size_MHz": 0.196, "highest_NQR_line_MHz": 0.15}, "H18": {"Vzz_1e21_V_per_m2": 2.95, "asymmetry": 0.06, "isotope": "2H", "quadrupole_coupling_size_MHz": 0.204, "highest_NQR_line_MHz": 0.156}, "H19": {"Vzz_1e21_V_per_m2": 2.95, "asymmetry": 0.06, "isotope": "2H", "quadrupole_coupling_size_MHz": 0.204, "highest_NQR_line_MHz": 0.156}, "H20": {"Vzz_1e21_V_per_m2": 3.0, "asymmetry": 0.06, "isotope": "2H", "quadrupole_coupling_size_MHz": 0.208, "highest_NQR_line_MHz": 0.159}, "H21": {"Vzz_1e21_V_per_m2": 2.96, "asymmetry": 0.09, "isotope": "2H", "quadrupole_coupling_size_MHz": 0.205, "highest_NQR_line_MHz": 0.158}, "H22": {"Vzz_1e21_V_per_m2": 2.87, "asymmetry": 0.06, "isotope": "2H", "quadrupole_coupling_size_MHz": 0.198, "highest_NQR_line_MHz": 0.152}, "H23": {"Vzz_1e21_V_per_m2": 2.98, "asymmetry": 0.06, "isotope": "2H", "quadrupole_coupling_size_MHz": 0.206, "highest_NQR_line_MHz": 0.157}, "H24": {"Vzz_1e21_V_per_m2": 2.89, "asymmetry": 0.06, "isotope": "2H", "quadrupole_coupling_size_MHz": 0.199, "highest_NQR_line_MHz": 0.153}, "Fe": {"Vzz_1e21_V_per_m2": 11.5, "asymmetry": 0.02}, "C1": {"Vzz_1e21_V_per_m2": 1.85, "asymmetry": 0.36}, "C2": {"Vzz_1e21_V_per_m2": 2.94, "asymmetry": 0.21}, "C3": {"Vzz_1e21_V_per_m2": 2.87, "asymmetry": 0.25}, "C4": {"Vzz_1e21_V_per_m2": 2.88, "asymmetry": 0.08}, "C5": {"Vzz_1e21_V_per_m2": 2.63, "asymmetry": 0.15}, "C6": {"Vzz_1e21_V_per_m2": 2.99, "asymmetry": 0.13}, "C7": {"Vzz_1e21_V_per_m2": 2.92, "asymmetry": 0.12}, "C8": {"Vzz_1e21_V_per_m2": 3.25, "asymmetry": 0.24}, "C9": {"Vzz_1e21_V_per_m2": 1.8, "asymmetry": 0.16}, "C10": {"Vzz_1e21_V_per_m2": 1.86, "asymmetry": 0.29}, "C11": {"Vzz_1e21_V_per_m2": 2.36, "asymmetry": 0.57}, "C12": {"Vzz_1e21_V_per_m2": 2.63, "asymmetry": 0.11}, "C13": {"Vzz_1e21_V_per_m2": -2.84, "asymmetry": 0.89}, "C14": {"Vzz_1e21_V_per_m2": 1.49, "asymmetry": 0.34}, "C15": {"Vzz_1e21_V_per_m2": 3.11, "asymmetry": 0.17}, "C16": {"Vzz_1e21_V_per_m2": 2.04, "asymmetry": 0.33}, "C17": {"Vzz_1e21_V_per_m2": 1.92, "asymmetry": 0.25}, "C18": {"Vzz_1e21_V_per_m2": 1.31, "asymmetry": 0.27}, "C19": {"Vzz_1e21_V_per_m2": 1.95, "asymmetry": 0.25}, "C20": {"Vzz_1e21_V_per_m2": 2.82, "asymmetry": 0.25}, "C21": {"Vzz_1e21_V_per_m2": 1.7, "asymmetry": 0.33}, "C22": {"Vzz_1e21_V_per_m2": 1.34, "asymmetry": 0.59}, "C23": {"Vzz_1e21_V_per_m2": 3.0, "asymmetry": 0.17}, "C24": {"Vzz_1e21_V_per_m2": 2.71, "asymmetry": 0.46}, "C25": {"Vzz_1e21_V_per_m2": 1.5, "asymmetry": 0.17}, "C26": {"Vzz_1e21_V_per_m2": 1.87, "asymmetry": 0.17}, "C27": {"Vzz_1e21_V_per_m2": 2.85, "asymmetry": 0.45}}}, "structure": {"cell": {"a": 7.163, "b": 8.638, "c": 9.72, "alpha": 115.19, "beta": 112.27, "gamma": 91.06}, "sites": [["N", "1a", 0.0134, 0.0025, 0.0048], ["N", "1a", 0.4555, 0.7416, 0.9306], ["H", "1a", 0.0048, 0.6631, 0.2765], ["H", "1a", 0.0451, 0.2564, 0.6192], ["H", "1a", 0.1423, 0.9981, 0.2312], ["H", "1a", 0.0866, 0.3698, 0.1671], ["H", "1a", 0.1381, 0.2186, 0.8984], ["H", "1a", 0.1423, 0.6353, 0.7813], ["H", "1a", 0.2261, 0.8342, 0.7901], ["H", "1a", 0.3113, 0.5841, 0.9898], ["H", "1a", 0.2867, 0.6371, 0.6687], ["H", "1a", 0.2869, 0.9294, 0.4661], ["H", "1a", 0.3381, 0.1877, 0.1459], ["H", "1a", 0.3518, 0.2502, 0.5089], ["H", "1a", 0.3713, 0.1579, 0.7481], ["H", "1a", 0.398, 0.8066, 0.1453], ["H", "1a", 0.5128, 0.8516, 0.7292], ["H", "1a", 0.5758, 0.6673, 0.1211], ["H", "1a", 0.7038, 0.1597, 0.2202], ["H", "1a", 0.6956, 0.4907, 0.638], ["H", "1a", 0.7242, 0.3431, 0.022], ["H", "1a", 0.6882, 0.0262, 0.3783], ["H", "1a", 0.8284, 0.8519, 0.2059], ["H", "1a", 0.9097, 0.7156, 0.527], ["H", "1a", 0.927, 0.5493, 0.9549], ["H", "1a", 0.9866, 0.4231, 0.4129], ["Fe", "1a", 0.7294, 0.2065, 0.7067], ["C", "1a", 0.0085, 0.1421, 0.7778], ["C", "1a", 0.1641, 0.6503, 0.3107], ["C", "1a", 0.2084, 0.4873, 0.2501], ["C", "1a", 0.2687, 0.7111, 0.7848], ["C", "1a", 0.3239, 0.8014, 0.4182], ["C", "1a", 0.4157, 0.4688, 0.2946], ["C", "1a", 0.4351, 0.6996, 0.054], ["C", "1a", 0.4645, 0.3022, 0.2303], ["C", "1a", 0.4725, 0.3037, 0.6354], ["C", "1a", 0.4826, 0.2553, 0.7613], ["C", "1a", 0.5285, 0.7901, 0.4656], ["C", "1a", 0.5787, 0.6218, 0.4039], ["C", "1a", 0.6362, 0.8295, 0.959], ["C", "1a", 0.6488, 0.8775, 0.8409], ["C", "1a", 0.6667, 0.287, 0.2723], ["C", "1a", 0.6548, 0.4317, 0.7036], ["C", "1a", 0.6706, 0.3541, 0.9071], ["C", "1a", 0.7001, 0.9457, 0.5706], ["C", "1a", 0.7772, 0.4624, 0.8712], ["C", "1a", 0.7851, 0.6006, 0.4449], ["C", "1a", 0.7703, 0.041, 0.5033], ["C", "1a", 0.8217, 0.8779, 0.105], ["C", "1a", 0.8276, 0.4369, 0.3811], ["C", "1a", 0.8364, 0.9599, 0.8668], ["C", "1a", 0.8494, 0.0092, 0.743], ["C", "1a", 0.9592, 0.1616, 0.6304], ["C", "1a", 0.9992, 0.9616, 0.1191]], "relaxed_in": "r²SCAN+rVV10", "starting_structure": "a measured one from the Crystallography Open Database"}, "ground_state": {"method": "r²SCAN+rVV10", "program": "dft", "energy_above_hull_meV_per_atom": 173, "magnetic_order": "none"}, "notes_on_the_results": {"notes": ["By Löwdin's projections, N1's p orbital along the axis of Vzz holds 1.60 electrons, and the two across it 1.18 each on average; N2's p orbital along the axis of Vzz holds 1.62 electrons, and the two across it 1.16 each on average. These counts move charge from anions to cations, so they compare only between sites with like neighbours, and to about 0.03 electron. In our tests such counts followed large changes of a gradient, but not always those of about 10%.", "Where the asymmetry is near 1, Vzz's sign and axis say little."]}, "run_times": {"this_property": ["r²SCAN+rVV10 single point with electric field gradients (54 atoms, 96 k-points): 44 s on 16 vCPUs (AMD EPYC).", "r²SCAN+rVV10 single point (54 atoms, 96 k-points): 66 s on 16 vCPUs (AMD EPYC).", "Together these used 29 vCPU-minutes."]}}